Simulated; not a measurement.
{"formula": "Na2UGeSe4", "space_group": "P2/m", "property": "Bader charges", "method": {"name": "r²SCAN+rVV10, with Bader's analysis of the density", "program": "our DFT code", "known_error": "In our tests on over 100 crystals, our DFT code's and VASP's mean charges of an element differed by 0.01 e in the median, and by about 0.3 e at most, in perchlorates, where our DFT code's match a calculation with all the electrons."}, "notes": ["Sites are numbered by element in the order of the structure's list, and are given only where an element's atoms differ by 0.05 e or more.", "A Bader charge is not an oxidation state: in a salt it's usually smaller, and in an alloy it also counts how the atoms share the space.", "Our own script averages the atoms' charges, and gives any maximum of the density on a bond between two like atoms of a non-metal or metalloid to those atoms.", "The values leave out spin–orbit coupling.", "The remaining notes are on the crystal's structure and ground state.", "A partly filled 5f shell has several states in r²SCAN, and a calculation can end in one that is up to 0.1 eV per atom above the lowest, with another gap and another ranking of the magnetic orders.", "The ground state's moments on uranium are the spins alone, without the orbital moments that spin–orbit coupling brings. The real moments on uranium, and their order, may be quite different, or they may vanish.", "r²SCAN puts the filled 5f levels of uranium too high and the empty ones too low, so the real gap may be much wider than r²SCAN's.", "r²SCAN+rVV10 can choose the wrong magnetic order, or give one to a crystal that really has none."], "structure": {"cell": {"a": 7.139, "b": 4.147, "c": 7.132, "beta": 109}, "sites": [["Na", "1a", 0, 0, 0], ["Na", "1e", 0.5, 0.5, 0], ["U", "1f", 0, 0.5, 0.5], ["Ge", "1g", 0.5, 0, 0.5], ["Se", "2m", 0.2456, 0, 0.7314], ["Se", "2n", 0.2535, 0.5, 0.2745]], "relaxed_in": "r²SCAN+rVV10", "starting_structure": "a calculated one from the Alexandria database"}, "values": {"mean_charges_e": {"Na": 0.86, "U": 1.95, "Ge": 0.78, "Se": -1.11}, "charges_of_unlike_sites_e": {"Se1": -1.16, "Se2": -1.06}, "mean_basin_volumes_Å3": {"Na": 9.6, "U": 20.8, "Ge": 18.4, "Se": 35.3}}, "ground_state": {"method": "r²SCAN+rVV10", "program": "our DFT code", "energy_above_hull_meV_per_atom": 38, "magnetic_order": "antiferromagnetic"}, "run_times": {"this_property": ["Our DFT code, r²SCAN+rVV10 single point with Bader charges (16 atoms, 120 k-points, spin-polarised): 84 s on 16 vCPUs (Intel Xeon)."]}}